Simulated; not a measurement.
{"formula": "Sr2CrO4", "space_group": "Pna2_1", "property": "a calculation that gave no result", "of": {"calculation": "magnetocrystalline anisotropy", "settings": {"functional": "r2SCAN", "self-consistent": false}}, "method": {"name": "magnetocrystalline anisotropy, for the crystal as relaxed in r²SCAN+U (U = 1 eV on Cr)", "program": "dft"}, "notes": ["The remaining notes are on the crystal's structure and ground state.", "In our tests on oxides, the gap in r²SCAN with a U missed measured ones by 0.5 eV on average, and was about as often too wide as too narrow.", "r²SCAN+U can choose the wrong magnetic order, or give one to a crystal that really has none."], "caution": "The crystal's structure or ground state is in some doubt; see the notes after the results.", "structure": {"cell": {"a": 14.157, "b": 5.809, "c": 10.014}, "sites": [["Sr", "4a", 0.0477, 0.2282, 0], ["Sr", "4a", 0.1199, 0.1908, 0.3641], ["Sr", "4a", 0.1301, 0.7219, 0.7755], ["Sr", "4a", 0.2048, 0.6903, 0.1389], ["Cr", "4a", 0.0245, 0.2755, 0.65], ["Cr", "4a", 0.2286, 0.6954, 0.4917], ["O", "4a", 0.0129, 0.054, 0.7671], ["O", "4a", 0.0302, 0.475, 0.22], ["O", "4a", 0.0453, 0.7798, 0.0056], ["O", "4a", 0.1225, 0.8422, 0.5258], ["O", "4a", 0.1386, 0.3634, 0.5996], ["O", "4a", 0.1997, 0.14, 0.135], ["O", "4a", 0.2061, 0.445, 0.9295], ["O", "4a", 0.2558, -0.0007, 0.8579]], "relaxed_in": "r²SCAN+U (U = 1 eV on Cr)", "starting_structure": "a measured one from the Crystallography Open Database"}, "ground_state": {"method": "r²SCAN+U", "program": "dft", "energy_above_hull_meV_per_atom": 0, "magnetic_order": "antiferromagnetic", "kind_of_order_is_decided_in_this_method": false}, "notes_on_the_results": {"notes": ["The anisotropy is not settled, since the spins' response to spin–orbit coupling comes out unstable. An unstable response may be the method's fault, or the calculated collinear order may be no minimum.", "The remaining notes are on the crystal's structure and ground state.", "The magnetic order is undecided, since the lowest states are too close to rank with confidence."]}, "run_times": {"this_calculation": ["r²SCAN single point with force-theorem magnetic anisotropy, stopped by an error, 3 runs (56 atoms, 18 k-points, spin-polarised): 10 to 15 min each on 16 vCPUs (AMD EPYC), summing to 36 min."]}}